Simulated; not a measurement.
{"formula": "BaCe2FeS5", "space_group": "I4/mcm", "property": "magnetic ordering temperature, exchange couplings and magnons", "method": {"name": "r²SCAN linear response, with a classical Monte Carlo", "program": "The DFT code and UppASD 6.0.2", "known_error": "On insulators it came within a fifth of the measured ordering temperature for 10 of 16 in our first test, but within a quarter for only 3 of 11 in a second, where it gave 0.5 to 5 times the measured one."}, "notes": ["These values belong to the calculated collinear order, which may well not be the real one, and another order would have others.", "The spins are turned slightly, with all the electrons free to relax, and the energy is mapped on E = −Σ J e·e over pairs of unit vectors, so a positive J favours parallel spins.", "The response is on a k-mesh of 60 points, with 192 empty bands and a smearing of 0.05 eV.", "The Curie–Weiss temperature is much rougher than an ordering temperature, and can have the wrong sign where couplings compete.", "For Cr, Mn, Fe and Ni, r²SCAN's couplings are about 1.1 to 1.7 times too strong (judging by Alaei et al., arXiv:2504.15764). Classical spins order too low, which partly hides that in the temperature.", "The remaining notes are on the crystal's structure and ground state.", "r²SCAN leaves the 4f electron of trivalent Ce at the Fermi level, which can make an insulator a metal. A partly filled 4f shell has several states in r²SCAN, and a calculation can end in one that is up to 0.1 eV per atom above the lowest.", "Beside the open 4f shell of trivalent Ce, Eu or Yb, the gap in r²SCAN usually opens at the 4f levels, and was 4 to 8 times too narrow in our tests on five oxides.", "r²SCAN can choose the wrong magnetic order, or give one to a crystal that really has none."], "caution": "Some of these results are doubtful; see the notes after them.", "structure": {"cell": {"a": 7.925, "c": 13.558}, "sites": [["Ba", "4a", 0, 0, 0.25], ["Ce", "8h", 0.1622, 0.6622, 0], ["Fe", "4b", 0, 0.5, 0.25], ["S", "4c", 0, 0, 0], ["S", "16l", 0.149, 0.649, 0.3638]], "relaxed_in": "r²SCAN", "starting_structure": "a calculated one from the Materials Project"}, "values": {"curie_temperature_K": null}, "ground_state": {"method": "r²SCAN", "program": "dft", "energy_above_hull_meV_per_atom": 6, "magnetic_order": "ferromagnetic", "kind_of_order_is_decided_in_this_method": false}, "notes_on_the_results": {"notes": ["Because of the f moments of Ce, none of the figures below is given as a value.", "In this calculation it is an insulator. That is judged on a k-mesh, between whose points so narrow a gap may close. Its spins are Ce 1.04 and Fe 3.92 μB, with what they induce around them. Spin–orbit coupling is left out, and the functional describes the f moments of Ce badly, so what follows may be far from the truth.", "The chief couplings in meV, each with the first atom's number of such neighbours: Ce–Ce +2.3 (0.5 at 3.64 Å), 0.0 (0.5 at 3.64 Å), +0.14 (3 at 4.20 Å), +0.08 (1 at 4.20 Å); Ce–Fe −5.9 (0.25 at 3.85 Å), −2.5 (1 at 3.85 Å), −0.5 (0.75 at 3.85 Å), +0.5 to +3.8 (2 at 5.08 Å); Fe–Fe +2.0 (4 at 5.60 Å), +20.3 (2 at 6.78 Å).", "All of one atom's couplings add up to: Ce +2.62, Fe +48.9 meV. The model fades them out between 7 and 14 Å, and each sum is of the faded ones, though the chief couplings are given whole. Pairs that the crystal's symmetry relates have different couplings in this order, which no Heisenberg model on a rigid lattice would give. One cause may be that the order strains the cell, so that the pairs' lengths differ from those listed by up to 0.03 Å. The couplings are therefore averaged, and then add up to: Ce +2.62, Fe +48.9 meV.", "Cooled in UppASD, the model ends in a spiral or canted state, 2.8 meV per spin below this order. That gain is 23.8% of the cooled state's energy. In that state the Ce–Fe pairs at 3.85 Å that are parallel in this order have a mean cosine of −0.68, and the Fe–Fe pairs at 5.60 Å that are parallel in this order have a mean cosine of 0.00. That is for the averaged couplings. With those that were calculated, a small turn lowers this order's energy markedly, so a canted state or another order may lie lower.", "In a classical Monte Carlo (UppASD) the cooled state orders at 47 K, against 182 K in mean field. That state isn't the collinear order that was calculated. Couplings from small turns may not hold so far from the calculated order, so they suggest only that turning some spins would lower it. The Curie–Weiss temperature is +164 K.", "With the same couplings, quantum spins that all had one S would have mean-field and Curie–Weiss temperatures (S + 1)/S times as large as these classical ones. But the model's moments differ in size, and if the real spins do too, no such factor holds.", "The remaining notes are on the crystal's structure and ground state.", "The magnetic order is undecided, since an order that lay near or below parallel spins in rougher runs has no final run on this structure.", "A distortion to a lower symmetry shifts atoms by up to 0.05 Å, which is averaged out in the structure that is given."]}, "run_times": {"this_property": ["r²SCAN single point (18 atoms, 32 k-points, spin-polarised, light settings): 5.5 min on 4 vCPUs (AMD EPYC).", "r²SCAN single point with exchange couplings (18 atoms, 60 k-points, spin-polarised): 17 min on 16 vCPUs (AMD EPYC).", "UppASD, classical Heisenberg Monte Carlo temperature scan with the model's ground state (6 spins and 464 couplings per cell, supercells of some thousands of spins): 47 s on 16 vCPUs (AMD EPYC).", "Together these used 5.2 vCPU-hours."]}}